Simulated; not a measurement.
{"material": "amorphous SiO₂/largely crystalline HfO₂ with an oxide layer of 75% Ba and 25% Dy", "family": "dipole layers between amorphous silica and largely crystalline hafnia", "design": {"dopant": "Ba", "codopant": "Dy", "share": 25}, "added_cations_1e14_per_cm2": {"Ba": 5.44, "Dy": 1.81}, "method": "Learned potentials made this structure. NEP89 quenched the two films, and PET-MAD relaxed them, and then, with every mass set to 25 u, melted the middle of the stack at 5000 K, held it at 3200 K for 4.5 ps, cooled it to 1400 K in 9 ps and then to 100 K, and relaxed it. r²SCAN in our DFT code at 500 eV (PAW, Γ point, dipole correction) then relaxed it for up to 12 steps, towards 0.12 eV/Å. Atoms tagged 0 stayed where the potentials put them, and those tagged 2 moved as one body. The undoped stacks' and crystalline oxides' values were calculated beforehand in our DFT code, with the same PAW files. A threshold shift is the vacuum step of a blank, which is the same stack with a layer of HfO₂, less this stack's. The learned potential is poor for open 4f shells, so it melted Y in place of Dy, and only the DFT relaxation tells the two apart. There Dy is trivalent, with its 4f electrons held in the core, so their levels are left out of the gap.", "check_against_measurements": "This method missed its check: for six elements, differences between mean shifts were 0.32 V off, where 0.25 was allowed and predicting no change gives 0.44. That supports a large change's direction, and not its size. The other quantities are unchecked. No measured shift was compared for Ba. Measured with Dy alone, in other stacks: about −0.25 V from a 1 nm cap, of which an unknown share reached the interface (Van Elshocht et al., Journal of Vacuum Science and Technology B 27, 209, 2009).", "limits": "There is no silicon channel, gate metal or fixed charge, and the layer was put at the interface by hand. The potentials have no explicit long-range electrostatics. PET-MAD's energies favour large dipoles more than r²SCAN's do, so it probably exaggerates differences between layers. The slab's free faces can set its gap. The melt's height is fixed by an assumed volume for each oxide, which the added thickness mostly repeats.", "note": "This is one small glass. Its step scatters from glass to glass by 0.6 to 1.2 V, depending on the layer, so only the mean of many is a prediction. A state's shares are as our DFT code divides it among the atoms, and another division would give other shares.", "caution": "Some of these results are doubtful; see the notes after them.", "zero_of_the_shifts": "The blank only adds HfO₂ to HfO₂, which should shift nothing, yet its vacuum step lies 0.26 ± 0.05 V from that of the stack with no layer, for an unknown cause. So the zero of these shifts is unsure by about that much, and those from the blank were mostly more negative than the measured ones.", "threshold_shift_of_all_cells_V": {"mean": -1.202, "standard_error": 0.08, "cells": 128, "mean_from_the_stack_with_no_layer": -0.937}, "r2SCAN": {"vacuum_step_hafnia_less_silica_eV": 0.361, "slab_gap_eV": 3.812, "highest_filled_state_shares": {"O": 0.95, "Si": 0.0, "Hf": 0.05, "Ba": 0.0, "Dy": 0.0}, "lowest_empty_state_shares": {"O": 0.72, "Si": 0.22, "Hf": 0.01, "Ba": 0.04, "Dy": 0.02}, "threshold_shift_V": -1.756, "largest_force_left_eV_per_angstrom": 0.103, "dopants": {"Ba": {"effective_coordination_number": 5.26, "oxygen_bond_angstrom": 2.708, "share_of_its_oxygens_on_Si": 0.56, "share_of_its_oxygens_on_Hf": 0.56}, "Dy": {"effective_coordination_number": 4.84, "oxygen_bond_angstrom": 2.238, "share_of_its_oxygens_on_Si": 0.55, "share_of_its_oxygens_on_Hf": 0.55}}, "Si_O_Si_bridges": 41, "oxygens_on_one_Si": 14, "O_O_bonds": 0}, "structure_from_the_learned_potentials": {"cell_angstrom": [10.5, 10.5, 30.0], "elements": "O O Si O Si O O O O O Si Si O O O O O O O Si O O Si O O O O O Si O O O O Si O Si O Si O O Si O O O Si O O O Si O Si Si Si Si Si O O O O O O O O O Si Si Si Si O Si O Si O O O Hf O O O O O O O Hf Hf O O O O O Hf Hf O O O O O O Hf Hf O O Hf O Hf O O Hf Hf O Hf Hf O O Hf O Hf O O Hf O O O O O O Hf O Hf O O Hf O O O Hf O Hf Hf O O Hf Hf O O O Ba O O Ba O Ba Ba Dy O Dy O Ba O Ba O", "tags": "11101100100001111100010011001010101110101001101101000000001100000111111121221212111222211121221111211111122112211222122221212222112211121122211211111111111111111", "positions_angstrom": [[0.899, 3.416, 12.008], [10.254, 4.72, 9.733], [2.109, 0.377, 9.675], [2.556, 7.418, 8.885], [0.236, 2.006, 11.551], [9.991, 2.419, 15.377], [2.048, 0.667, 8.058], [3.734, 3.728, 6.124], [1.226, 9.579, 10.015], [0.396, 8.59, 7.84], [4.088, 7.032, 8.535], [5.14, 9.681, 7.006], [4.251, 5.845, 7.447], [2.139, 6.968, 16.043], [4.643, 8.471, 11.906], [1.812, 1.334, 14.734], [0.124, 7.343, 10.068], [1.107, 5.811, 11.882], [7.866, 5.01, 7.735], [4.957, 4.532, 6.809], [5.914, 10.472, 8.207], [8.188, 0.026, 9.568], [1.022, 4.642, 8.698], [4.654, 8.32, 7.745], [6.673, 1.816, 10.852], [6.603, 8.771, 10.372], [7.579, 8.41, 8.036], [7.849, 2.363, 8.475], [0.213, 1.156, 14.611], [9.134, 9.117, 5.964], [10.372, 1.208, 12.92], [1.551, 3.405, 7.786], [7.069, 4.52, 10.054], [1.189, 8.236, 9.188], [7.2, 5.187, 15.752], [10.347, 5.955, 10.81], [6.489, 6.58, 11.803], [7.139, 3.821, 8.555], [3.504, 4.28, 12.054], [9.204, 5.132, 5.592], [2.05, 4.482, 11.458], [6.347, 9.361, 5.93], [3.873, 10.435, 6.332], [2.221, 4.705, 9.821], [7.256, 6.824, 15.682], [7.524, 7.031, 5.849], [7.064, 4.201, 12.616], [1.386, 1.543, 10.501], [2.306, 0.413, 6.474], [3.516, 10.488, 10.414], [7.704, 5.474, 6.187], [7.001, 9.549, 9.03], [0.225, 5.644, 5.98], [2.143, 3.384, 6.244], [7.676, 8.526, 6.41], [5.615, 3.677, 8.026], [6.231, 4.824, 5.78], [2.024, 1.841, 5.741], [4.889, 6.736, 9.874], [9.34, 2.082, 10.732], [0.423, 7.21, 5.524], [0.58, 5.734, 7.574], [1.295, 9.807, 5.809], [1.266, 4.502, 5.415], [0.193, 8.676, 6.249], [5.636, 7.648, 10.968], [7.386, 5.248, 11.464], [7.975, 1.601, 9.961], [8.923, 5.874, 11.588], [5.199, 0.725, 14.204], [4.501, 0.519, 12.689], [3.62, 9.82, 11.964], [9.235, 6.906, 22.75], [10.47, 4.96, 16.473], [7.486, 9.659, 24.524], [5.738, 8.37, 24.144], [4.622, 2.604, 17.237], [2.24, 4.386, 22.56], [3.789, 8.633, 20.168], [3.989, 1.976, 24.582], [9.023, 7.58, 19.958], [3.692, 3.273, 20.109], [8.218, 2.309, 17.521], [9.242, 3.128, 24.148], [0.487, 0.542, 23.049], [5.743, 4.378, 22.563], [0.491, 1.976, 24.577], [6.695, 0.156, 14.135], [8.89, 10.333, 18.664], [4.104, 0.57, 20.916], [9.236, 8.371, 24.142], [9.573, 9.454, 20.317], [3.983, 9.66, 24.518], [7.487, 7.219, 24.57], [2.713, 0.514, 18.653], [5.814, 0.326, 18.839], [3.932, 5.671, 20.916], [5.023, 2.383, 14.236], [7.487, 5.787, 23.044], [7.722, 1.396, 19.346], [7.498, 0.056, 20.923], [7.966, 7.376, 17.11], [5.561, 9.551, 20.474], [8.609, 4.794, 18.516], [2.234, 9.939, 20.265], [3.984, 7.221, 24.57], [3.987, 4.416, 24.516], [2.179, 4.653, 20.23], [10.16, 3.222, 17.368], [0.483, 9.662, 24.514], [3.986, 5.79, 23.044], [7.619, 6.662, 18.993], [7.422, 5.412, 20.84], [7.491, 1.974, 24.585], [3.988, 0.542, 23.056], [0.489, 4.417, 24.511], [1.972, 5.077, 16.635], [5.741, 9.629, 22.565], [2.238, 6.909, 22.746], [5.742, 3.125, 24.15], [2.24, 1.657, 22.762], [10.039, 10.252, 15.052], [5.737, 6.903, 22.754], [0.829, 8.848, 19.369], [2.235, 9.632, 22.56], [9.24, 4.382, 22.56], [2.24, 3.128, 24.146], [5.74, 1.653, 22.768], [4.246, 1.682, 19.02], [0.502, 5.548, 20.963], [9.238, 1.657, 22.764], [7.489, 0.54, 23.057], [0.512, 3.666, 19.24], [0.493, 0.314, 20.984], [3.182, 4.318, 15.25], [2.236, 8.373, 24.139], [2.569, 5.493, 18.478], [5.506, 4.501, 20.434], [0.486, 5.792, 23.038], [7.492, 4.415, 24.518], [9.231, 9.632, 22.563], [9.375, 4.404, 20.374], [3.257, 2.328, 15.694], [0.488, 7.221, 24.566], [5.83, 5.442, 18.649], [1.696, 2.949, 16.967], [9.285, 4.695, 14.145], [5.78, 7.51, 15.646], [8.315, 7.316, 14.542], [6.942, 9.914, 16.605], [4.371, 0.33, 15.52], [3.561, 6.983, 13.953], [8.63, 9.386, 13.004], [6.574, 3.817, 17.316], [2.411, 9.23, 12.748], [5.311, 2.909, 12.141], [6.314, 8.138, 19.313], [0.056, 8.414, 16.87], [8.834, 2.55, 20.394], [4.119, 7.486, 17.956], [6.182, 2.836, 19.466]]}, "structure_after_r2SCAN": {"cell_angstrom": [10.5, 10.5, 30.0], "elements": "O O Si O Si O O O O O Si Si O O O O O O O Si O O Si O O O O O Si O O O O Si O Si O Si O O Si O O O Si O O O Si O Si Si Si Si Si O O O O O O O O O Si Si Si Si O Si O Si O O O Hf O O O O O O O Hf Hf O O O O O Hf Hf O O O O O O Hf Hf O O Hf O Hf O O Hf Hf O Hf Hf O O Hf O Hf O O Hf O O O O O O Hf O Hf O O Hf O O O Hf O Hf Hf O O Hf Hf O O O Ba O O Ba O Ba Ba Dy O Dy O Ba O Ba O", "tags": "11101100100001111100010011001010101110101001101101000000001100000111111121221212111222211121221111211111122112211222122221212222112211121122211211111111111111111", "positions_angstrom": [[0.922, 3.408, 11.98], [10.252, 4.702, 9.722], [2.131, 0.363, 9.673], [2.556, 7.418, 8.885], [0.282, 1.984, 11.526], [10.166, 2.299, 15.346], [2.048, 0.667, 8.058], [3.734, 3.728, 6.124], [1.22, 9.581, 10.011], [0.396, 8.59, 7.84], [4.088, 7.032, 8.535], [5.14, 9.681, 7.006], [4.251, 5.845, 7.447], [2.372, 6.854, 16.047], [4.624, 8.422, 11.876], [1.991, 1.289, 14.603], [0.124, 7.327, 10.051], [1.113, 5.798, 11.864], [7.866, 5.01, 7.735], [4.957, 4.532, 6.809], [5.914, 10.472, 8.207], [8.194, 0.022, 9.551], [1.022, 4.642, 8.698], [4.654, 8.32, 7.745], [6.703, 1.834, 10.834], [6.593, 8.762, 10.355], [7.579, 8.41, 8.036], [7.849, 2.363, 8.475], [0.396, 1.066, 14.554], [9.134, 9.117, 5.964], [10.464, 1.166, 12.882], [1.551, 3.405, 7.786], [7.085, 4.534, 10.042], [1.189, 8.236, 9.188], [7.39, 5.032, 15.699], [10.354, 5.94, 10.8], [6.502, 6.568, 11.795], [7.139, 3.821, 8.555], [3.526, 4.262, 12.037], [9.204, 5.132, 5.592], [2.072, 4.483, 11.449], [6.347, 9.361, 5.93], [3.873, 10.435, 6.332], [2.226, 4.72, 9.809], [7.45, 6.666, 15.617], [7.524, 7.031, 5.849], [7.087, 4.181, 12.607], [1.438, 1.562, 10.469], [2.306, 0.413, 6.474], [3.539, 10.464, 10.387], [7.704, 5.474, 6.187], [7.001, 9.549, 9.03], [0.225, 5.644, 5.98], [2.143, 3.384, 6.244], [7.676, 8.526, 6.41], [5.615, 3.677, 8.026], [6.231, 4.824, 5.78], [2.024, 1.841, 5.741], [4.912, 6.719, 9.852], [9.38, 2.061, 10.71], [0.423, 7.21, 5.524], [0.58, 5.734, 7.574], [1.295, 9.807, 5.809], [1.266, 4.502, 5.415], [0.193, 8.676, 6.249], [5.646, 7.629, 10.959], [7.401, 5.237, 11.468], [8.002, 1.594, 9.956], [8.936, 5.858, 11.576], [5.359, 0.588, 14.142], [4.6, 0.453, 12.642], [3.646, 9.799, 11.95], [9.506, 6.767, 22.684], [10.68, 4.841, 16.388], [7.756, 9.52, 24.458], [6.009, 8.231, 24.078], [4.842, 2.442, 17.184], [2.51, 4.247, 22.494], [4.056, 8.504, 20.141], [4.26, 1.837, 24.517], [9.304, 7.448, 19.815], [3.955, 3.123, 20.078], [8.414, 2.16, 17.455], [9.512, 2.988, 24.082], [0.758, 0.403, 22.984], [6.014, 4.239, 22.498], [0.762, 1.837, 24.511], [6.822, -0.052, 14.061], [9.169, 10.194, 18.601], [4.385, 0.434, 20.854], [9.507, 8.232, 24.076], [9.83, 9.315, 20.269], [4.253, 9.521, 24.452], [7.757, 7.079, 24.505], [2.96, 0.391, 18.6], [6.075, 0.172, 18.778], [4.193, 5.532, 20.832], [5.261, 2.251, 14.214], [7.758, 5.648, 22.978], [7.978, 1.247, 19.281], [7.779, -0.101, 20.851], [8.19, 7.228, 17.016], [5.833, 9.402, 20.416], [8.881, 4.635, 18.436], [2.492, 9.807, 20.219], [4.255, 7.081, 24.504], [4.258, 4.276, 24.45], [2.435, 4.489, 20.187], [10.337, 3.133, 17.348], [0.754, 9.522, 24.449], [4.256, 5.65, 22.978], [7.878, 6.508, 18.916], [7.694, 5.286, 20.763], [7.762, 1.835, 24.519], [4.258, 0.403, 22.99], [0.76, 4.278, 24.446], [2.176, 4.945, 16.568], [6.012, 9.49, 22.5], [2.509, 6.77, 22.68], [6.012, 2.985, 24.085], [2.511, 1.517, 22.696], [10.263, 10.142, 14.988], [6.008, 6.764, 22.688], [1.11, 8.692, 19.339], [2.505, 9.493, 22.494], [9.51, 4.242, 22.495], [2.511, 2.989, 24.08], [6.011, 1.514, 22.703], [4.505, 1.532, 18.992], [0.766, 5.407, 20.894], [9.509, 1.518, 22.698], [7.76, 0.4, 22.991], [0.755, 3.507, 19.188], [0.751, 0.181, 20.914], [3.43, 4.194, 15.216], [2.507, 8.233, 24.074], [2.805, 5.288, 18.41], [5.761, 4.348, 20.383], [0.757, 5.652, 22.972], [7.762, 4.276, 24.453], [9.502, 9.493, 22.498], [9.632, 4.266, 20.33], [3.437, 2.199, 15.67], [0.758, 7.082, 24.5], [6.09, 5.278, 18.588], [1.897, 2.826, 16.895], [9.41, 4.517, 14.099], [5.973, 7.355, 15.61], [8.46, 7.139, 14.432], [7.117, 9.748, 16.56], [4.505, 0.198, 15.443], [3.828, 6.929, 14.025], [8.871, 9.239, 12.998], [6.764, 3.64, 17.259], [2.414, 9.246, 12.717], [5.342, 2.879, 12.169], [6.576, 7.982, 19.255], [0.294, 8.321, 16.878], [9.08, 2.415, 20.314], [4.337, 7.264, 18.009], [6.428, 2.682, 19.413]]}, "notes_on_the_results": {"known_limit": "Where our DFT code holds a lanthanide's 4f shell in the core, it uses pslibrary's PAW files with an added f projector. That projector was set by agreement with VASP, so a repeat in VASP isn't wholly independent. "}, "run_times": ["melt and quench of 2 cells with the learned potential PET-MAD, 64 runs (161 atoms): 2,192 to 5,043 s each on 4 vCPUs (AMD EPYC, Intel Xeon).", "r²SCAN relaxation in our DFT code, 128 runs (161 atoms): 113 to 1,314 s each on 16 vCPUs (AMD EPYC, Intel Xeon).", "HSE06 single point in our DFT code, 4 runs (161 atoms): 537 to 1,134 s each on 16 vCPUs (AMD EPYC, Intel Xeon)."]}